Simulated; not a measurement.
{"formula": "Bi2O2(SeO3)", "space_group": "Aem2", "property": "Raman spectrum", "method": {"name": "harmonic modes at Γ, from force constants by displacements in r²SCAN+rVV10, and Born charges and Raman tensors by perturbation theory in r²SCAN, with Placzek's formula for a powder's areas at 532 nm and 300 K, off resonance", "program": "The DFT code, with our own scripts for the modes, their symmetries and their areas", "known_error": "In our tests on 40 insulators, half of 110 measured Raman lines were met within 1.4%, and nine in ten within 7%; the line of largest area was the one that is measured strongest in 8 of 10 crystals (whose spectra we took from memory), and no efficiency was set against a measured one."}, "notes": ["Strongest means of largest area. Widths aren't calculated, and a narrow line may stand taller.", "Only a few kinds of bond are examined in naming a mode's motion, so it may also stretch others.", "Polar modes are given at their transverse frequencies, with only the Raman area that is scattered within about 15 cm⁻¹ of those. Their longitudinal and oblique waves scatter at other frequencies, and are left out of the lines, the total and the shares.", "The vibrations are calculated without spin–orbit coupling, which can shift them with such heavy atoms.", "The remaining notes are on the crystal's structure and ground state.", "Without spin–orbit coupling, a wide gap in r²SCAN+rVV10 of an oxide of Bi is typically within about 10% of the measured edge of absorption.", "With spin–orbit coupling a gap in r²SCAN+rVV10 is usually too narrow, so it needn't be nearer the real one than the gap without."], "caution": "Some of these results are doubtful; see the notes after them.", "values": {"lines_allowed_by_symmetry": 93, "strongest_line_cm-1": 817, "strongest_line_percent_of_area": 14, "strongest_line_efficiency_1e-9_per_cm_per_sr": 330, "total_efficiency_1e-9_per_cm_per_sr": 2400, "lines": [{"frequency_cm-1": 18, "symmetry": "B2", "area_percent_of_strongest": null, "kinetic_energy_and_motion": "Bi 63%, O 28%"}, {"frequency_cm-1": 42, "symmetry": "A2", "area_percent_of_strongest": null, "kinetic_energy_and_motion": "Bi 46%, O 37%, Se 17%"}, {"frequency_cm-1": 53, "symmetry": "B1", "area_percent_of_strongest": 5, "kinetic_energy_and_motion": "Bi 71%, Se 17%"}, {"frequency_cm-1": 55, "symmetry": "A1", "area_percent_of_strongest": 14, "kinetic_energy_and_motion": "Bi 67%, O 19%"}, {"frequency_cm-1": 56, "symmetry": "B1", "area_percent_of_strongest": 7, "kinetic_energy_and_motion": "Bi 78%"}, {"frequency_cm-1": 57, "symmetry": "A2", "area_percent_of_strongest": 3, "kinetic_energy_and_motion": "Bi 52%, O 44%"}, {"frequency_cm-1": 62, "symmetry": "A2", "area_percent_of_strongest": "<1", "kinetic_energy_and_motion": "Bi 66%, O 25%"}, {"frequency_cm-1": 64, "symmetry": "B2", "area_percent_of_strongest": 2, "kinetic_energy_and_motion": "O 44%, Bi 40%, Se 16%"}, {"frequency_cm-1": 65, "symmetry": "A1", "area_percent_of_strongest": 25, "kinetic_energy_and_motion": "Bi 86%"}, {"frequency_cm-1": 66, "symmetry": "B2", "area_percent_of_strongest": 9, "kinetic_energy_and_motion": "Bi 52%, O 37%"}, {"frequency_cm-1": 71, "symmetry": "B2", "area_percent_of_strongest": 5, "kinetic_energy_and_motion": "Bi 65%, O 30%"}, {"frequency_cm-1": 73, "symmetry": "A2", "area_percent_of_strongest": 28, "kinetic_energy_and_motion": "Bi 66%, O 29%"}, {"frequency_cm-1": 78, "symmetry": "A1", "area_percent_of_strongest": 21, "kinetic_energy_and_motion": "Bi 74%, O 21%"}, {"frequency_cm-1": 80, "symmetry": "B1", "area_percent_of_strongest": 3, "kinetic_energy_and_motion": "Bi 69%, O 21%"}, {"frequency_cm-1": 80, "symmetry": "A1", "area_percent_of_strongest": 9, "kinetic_energy_and_motion": "O 67%, Se 20%; turns SeO₃ groups"}, {"frequency_cm-1": 83, "symmetry": "A2", "area_percent_of_strongest": "<1", "kinetic_energy_and_motion": "Se 42%, O 37%, Bi 21%; shifts SeO₃ groups"}, {"frequency_cm-1": 84, "symmetry": "B1", "area_percent_of_strongest": 1, "kinetic_energy_and_motion": "Bi 85%"}, {"frequency_cm-1": 86, "symmetry": "B2", "area_percent_of_strongest": 8, "kinetic_energy_and_motion": "O 41%, Se 36%, Bi 23%; shifts SeO₃ groups"}, {"frequency_cm-1": 94, "symmetry": "B1", "area_percent_of_strongest": 6, "kinetic_energy_and_motion": "Bi 51%, O 31%, Se 18%"}, {"frequency_cm-1": 94, "symmetry": "A2", "area_percent_of_strongest": "<1", "kinetic_energy_and_motion": "Bi 75%, O 19%"}, {"frequency_cm-1": 95, "symmetry": "B1", "area_percent_of_strongest": 2, "kinetic_energy_and_motion": "O 60%, Bi 37%"}, {"frequency_cm-1": 102, "symmetry": "A1", "area_percent_of_strongest": 77, "kinetic_energy_and_motion": "Bi 74%, O 15%"}, {"frequency_cm-1": 113, "symmetry": "A1", "area_percent_of_strongest": 35, "kinetic_energy_and_motion": "Bi 68%, O 18%"}, {"frequency_cm-1": 116, "symmetry": "B1", "area_percent_of_strongest": 3, "kinetic_energy_and_motion": "Bi 72%, O 19%"}, {"frequency_cm-1": 124, "symmetry": "A2", "area_percent_of_strongest": 5, "kinetic_energy_and_motion": "O 41%, Se 30%, Bi 29%"}, {"frequency_cm-1": 125, "symmetry": "A1", "area_percent_of_strongest": 21, "kinetic_energy_and_motion": "Se 42%, O 36%, Bi 22%; shifts SeO₃ groups"}, {"frequency_cm-1": 126, "symmetry": "B1", "area_percent_of_strongest": 7, "kinetic_energy_and_motion": "Se 47%, O 40%; shifts SeO₃ groups"}, {"frequency_cm-1": 129, "symmetry": "B2", "area_percent_of_strongest": 4, "kinetic_energy_and_motion": "O 43%, Se 43%"}, {"frequency_cm-1": 133, "symmetry": "B2", "area_percent_of_strongest": 7, "kinetic_energy_and_motion": "Bi 57%, O 30%"}, {"frequency_cm-1": 135, "symmetry": "A2", "area_percent_of_strongest": "<1", "kinetic_energy_and_motion": "Se 44%, O 34%, Bi 22%"}, {"frequency_cm-1": 136, "symmetry": "A1", "area_percent_of_strongest": 18, "kinetic_energy_and_motion": "O 51%, Bi 27%, Se 22%"}, {"frequency_cm-1": 137, "symmetry": "B1", "area_percent_of_strongest": 9, "kinetic_energy_and_motion": "Se 40%, O 40%, Bi 20%"}, {"frequency_cm-1": 146, "symmetry": "B1", "area_percent_of_strongest": 10, "kinetic_energy_and_motion": "Bi 82%"}, {"frequency_cm-1": 149, "symmetry": "A1", "area_percent_of_strongest": 13, "kinetic_energy_and_motion": "Bi 71%, O 19%"}, {"frequency_cm-1": 150, "symmetry": "A2", "area_percent_of_strongest": "<1", "kinetic_energy_and_motion": "Bi 94%"}, {"frequency_cm-1": 154, "symmetry": "B2", "area_percent_of_strongest": 4, "kinetic_energy_and_motion": "Bi 49%, O 29%, Se 22%"}, {"frequency_cm-1": 159, "symmetry": "B1", "area_percent_of_strongest": 3, "kinetic_energy_and_motion": "O 69%, Bi 19%"}, {"frequency_cm-1": 163, "symmetry": "A1", "area_percent_of_strongest": 9, "kinetic_energy_and_motion": "Bi 54%, O 34%"}, {"frequency_cm-1": 164, "symmetry": "A2", "area_percent_of_strongest": "<1", "kinetic_energy_and_motion": "O 67%, Se 32%"}, {"frequency_cm-1": 171, "symmetry": "A1", "area_percent_of_strongest": 6, "kinetic_energy_and_motion": "O 64%, Se 25%"}, {"frequency_cm-1": 171, "symmetry": "B2", "area_percent_of_strongest": 1, "kinetic_energy_and_motion": "O 63%, Se 24%"}, {"frequency_cm-1": 190, "symmetry": "A2", "area_percent_of_strongest": 2, "kinetic_energy_and_motion": "O 73%; turns SeO₃ groups"}, {"frequency_cm-1": 195, "symmetry": "B2", "area_percent_of_strongest": 3, "kinetic_energy_and_motion": "O 88%"}, {"frequency_cm-1": 199, "symmetry": "A1", "area_percent_of_strongest": 12, "kinetic_energy_and_motion": "O 75%, Se 20%; turns SeO₃ groups"}, {"frequency_cm-1": 209, "symmetry": "B2", "area_percent_of_strongest": 3, "kinetic_energy_and_motion": "O 70%, Bi 22%"}, {"frequency_cm-1": 216, "symmetry": "A2", "area_percent_of_strongest": 11, "kinetic_energy_and_motion": "O 90%"}, {"frequency_cm-1": 229, "symmetry": "B2", "area_percent_of_strongest": 6, "kinetic_energy_and_motion": "O 83%, Bi 16%"}, {"frequency_cm-1": 231, "symmetry": "B1", "area_percent_of_strongest": 11, "kinetic_energy_and_motion": "O 78%, Se 19%; turns SeO₃ groups"}, {"frequency_cm-1": 233, "symmetry": "A1", "area_percent_of_strongest": 45, "kinetic_energy_and_motion": "O 70%, Bi 30%"}, {"frequency_cm-1": 257, "symmetry": "B2", "area_percent_of_strongest": 5, "kinetic_energy_and_motion": "O 95%; stretches Bi–O"}, {"frequency_cm-1": 268, "symmetry": "A2", "area_percent_of_strongest": "<1", "kinetic_energy_and_motion": "O 96%"}, {"frequency_cm-1": 277, "symmetry": "B1", "area_percent_of_strongest": "<1", "kinetic_energy_and_motion": "O 93%; stretches Bi–O"}, {"frequency_cm-1": 285, "symmetry": "A1", "area_percent_of_strongest": "<1", "kinetic_energy_and_motion": "O 88%; stretches Bi–O"}, {"frequency_cm-1": 289, "symmetry": "B1", "area_percent_of_strongest": "<1", "kinetic_energy_and_motion": "O 94%; stretches Bi–O"}, {"frequency_cm-1": 309, "symmetry": "A1", "area_percent_of_strongest": 18, "kinetic_energy_and_motion": "O 91%"}, {"frequency_cm-1": 325, "symmetry": "A2", "area_percent_of_strongest": 1, "kinetic_energy_and_motion": "O 89%; bends SeO₃ groups"}, {"frequency_cm-1": 329, "symmetry": "B2", "area_percent_of_strongest": "<1", "kinetic_energy_and_motion": "O 88%; bends SeO₃ groups"}, {"frequency_cm-1": 338, "symmetry": "B1", "area_percent_of_strongest": 3, "kinetic_energy_and_motion": "O 92%; bends SeO₃ groups"}, {"frequency_cm-1": 342, "symmetry": "A1", "area_percent_of_strongest": 11, "kinetic_energy_and_motion": "O 90%; bends SeO₃ groups"}, {"frequency_cm-1": 346, "symmetry": "B1", "area_percent_of_strongest": 2, "kinetic_energy_and_motion": "O 92%"}, {"frequency_cm-1": 371, "symmetry": "A2", "area_percent_of_strongest": "<1", "kinetic_energy_and_motion": "O 89%; bends SeO₃ groups"}, {"frequency_cm-1": 371, "symmetry": "B2", "area_percent_of_strongest": "<1", "kinetic_energy_and_motion": "O 89%; bends SeO₃ groups"}, {"frequency_cm-1": 377, "symmetry": "A1", "area_percent_of_strongest": 16, "kinetic_energy_and_motion": "O 95%; bends SeO₃ groups"}, {"frequency_cm-1": 380, "symmetry": "B1", "area_percent_of_strongest": 4, "kinetic_energy_and_motion": "O 94%; bends SeO₃ groups"}, {"frequency_cm-1": 392, "symmetry": "B2", "area_percent_of_strongest": 4, "kinetic_energy_and_motion": "O 96%; stretches Bi–O"}, {"frequency_cm-1": 396, "symmetry": "A1", "area_percent_of_strongest": 2, "kinetic_energy_and_motion": "O 98%; stretches Bi–O"}, {"frequency_cm-1": 416, "symmetry": "A2", "area_percent_of_strongest": 2, "kinetic_energy_and_motion": "O 76%, Se 23%; bends SeO₃ groups"}, {"frequency_cm-1": 417, "symmetry": "B2", "area_percent_of_strongest": 1, "kinetic_energy_and_motion": "O 96%; stretches Bi–O"}, {"frequency_cm-1": 417, "symmetry": "B1", "area_percent_of_strongest": 2, "kinetic_energy_and_motion": "O 76%, Se 23%; bends SeO₃ groups"}, {"frequency_cm-1": 426, "symmetry": "B2", "area_percent_of_strongest": "<1", "kinetic_energy_and_motion": "O 83%, Se 16%; bends SeO₃ groups"}, {"frequency_cm-1": 436, "symmetry": "A1", "area_percent_of_strongest": 2, "kinetic_energy_and_motion": "O 80%, Se 19%; bends SeO₃ groups"}, {"frequency_cm-1": 440, "symmetry": "A2", "area_percent_of_strongest": "<1", "kinetic_energy_and_motion": "O 99%; stretches Bi–O"}, {"frequency_cm-1": 476, "symmetry": "B1", "area_percent_of_strongest": "<1", "kinetic_energy_and_motion": "O 99%; stretches Bi–O"}, {"frequency_cm-1": 489, "symmetry": "A2", "area_percent_of_strongest": "<1", "kinetic_energy_and_motion": "O 99%; stretches Bi–O"}, {"frequency_cm-1": 515, "symmetry": "A1", "area_percent_of_strongest": 6, "kinetic_energy_and_motion": "O 96%; stretches Bi–O"}, {"frequency_cm-1": 519, "symmetry": "B1", "area_percent_of_strongest": "<1", "kinetic_energy_and_motion": "O 94%; stretches Bi–O"}, {"frequency_cm-1": 525, "symmetry": "A2", "area_percent_of_strongest": "<1", "kinetic_energy_and_motion": "O 98%; stretches Bi–O"}, {"frequency_cm-1": 559, "symmetry": "B1", "area_percent_of_strongest": "<1", "kinetic_energy_and_motion": "O 98%; stretches Bi–O"}, {"frequency_cm-1": 575, "symmetry": "B2", "area_percent_of_strongest": "<1", "kinetic_energy_and_motion": "O 98%; stretches Bi–O"}, {"frequency_cm-1": 615, "symmetry": "B1", "area_percent_of_strongest": 2, "kinetic_energy_and_motion": "O 95%; stretches Bi–O"}, {"frequency_cm-1": 630, "symmetry": "A1", "area_percent_of_strongest": 20, "kinetic_energy_and_motion": "O 93%; stretches Bi–O"}, {"frequency_cm-1": 649, "symmetry": "A1", "area_percent_of_strongest": 2, "kinetic_energy_and_motion": "O 83%, Se 16%; stretches Se–O antisymmetrically"}, {"frequency_cm-1": 654, "symmetry": "B1", "area_percent_of_strongest": "<1", "kinetic_energy_and_motion": "O 81%, Se 18%; stretches Se–O antisymmetrically"}, {"frequency_cm-1": 662, "symmetry": "B2", "area_percent_of_strongest": 8, "kinetic_energy_and_motion": "O 83%, Se 17%; stretches Se–O antisymmetrically"}, {"frequency_cm-1": 664, "symmetry": "A2", "area_percent_of_strongest": 3, "kinetic_energy_and_motion": "O 83%, Se 17%; stretches Se–O antisymmetrically"}, {"frequency_cm-1": 692, "symmetry": "B2", "area_percent_of_strongest": 15, "kinetic_energy_and_motion": "O 80%, Se 19%; stretches Se–O antisymmetrically"}, {"frequency_cm-1": 693, "symmetry": "A2", "area_percent_of_strongest": "<1", "kinetic_energy_and_motion": "O 82%, Se 18%; stretches Se–O antisymmetrically"}, {"frequency_cm-1": 727, "symmetry": "B1", "area_percent_of_strongest": 4, "kinetic_energy_and_motion": "O 83%, Se 17%; stretches Se–O antisymmetrically"}, {"frequency_cm-1": 773, "symmetry": "A1", "area_percent_of_strongest": 7, "kinetic_energy_and_motion": "O 83%, Se 16%; stretches Se–O antisymmetrically"}, {"frequency_cm-1": 793, "symmetry": "B2", "area_percent_of_strongest": "<1", "kinetic_energy_and_motion": "O 90%; stretches Se–O symmetrically"}, {"frequency_cm-1": 797, "symmetry": "A2", "area_percent_of_strongest": 12, "kinetic_energy_and_motion": "O 90%; stretches Se–O symmetrically"}, {"frequency_cm-1": 807, "symmetry": "B1", "area_percent_of_strongest": 2, "kinetic_energy_and_motion": "O 91%; stretches Se–O symmetrically"}, {"frequency_cm-1": 817, "symmetry": "A1", "area_percent_of_strongest": 100, "kinetic_energy_and_motion": "O 90%; stretches Se–O symmetrically"}], "optical_modes_by_where_symmetry_allows_them": {"Raman": "22A2", "Raman and infrared": "24A1 + 25B1 + 22B2"}, "mean_electronic_permittivity": 4.78}, "structure": {"cell": {"a": 11.324, "b": 16.244, "c": 5.475}, "sites": [["Bi", "4c", 0.1193, 0.25, 0], ["Bi", "4c", 0.379, 0.25, 0.4682], ["Bi", "8d", 0.1113, 0.0851, 0.4653], ["Se", "8d", 0.3599, 0.0852, 0.9533], ["O", "4a", 0, 0, 0.2499], ["O", "4c", 0.2045, 0.25, 0.3635], ["O", "8d", 0.0109, 0.1625, 0.1958], ["O", "8d", 0.2301, 0.0548, 0.0796], ["O", "8d", 0.3029, 0.1565, 0.7525], ["O", "8d", 0.4221, 0.1452, 0.1732]], "relaxed_in": "r²SCAN+rVV10", "starting_structure": "a measured one from the Crystallography Open Database"}, "ground_state": {"method": "r²SCAN+rVV10", "program": "dft", "energy_above_hull_meV_per_atom": 0, "magnetic_order": "none"}, "notes_on_the_results": {"notes": ["Its lines under 50 cm⁻¹ aren't counted among the strongest, in the shares or in the efficiencies. They lie close to the laser's own line, and their areas go nearly as the inverse square of an unsure frequency. As calculated, and in percent of the strongest line above 50 cm⁻¹, those areas are 34 at 18 and 14 at 42 cm⁻¹.", "The line at 102 cm⁻¹ is 77% as strong as the strongest, so the calculation's error could make them change places.", "In the vibration at 817 cm⁻¹, with the largest move of an atom taken as 0.1 Å, the first-order changes of length include +0.08 to +0.11 Å for Se–O (1.70 to 1.72 Å long, and changing most at 1.70) and −0.07 to 0.00 Å for Bi–O (2.06 to 2.43 Å long, and changing most at 2.40).", "The lowest frequency is too near zero to tell whether the crystal would distort, since for such a vibration a real one under 20 cm⁻¹ can't be told from an imaginary one.", "The polar mode at 18 cm⁻¹ is so soft that a small error in the forces would move it far.", "In its harmonic spectrum, by frozen waves, a mode at Γ or on the zone's boundary is too soft, beside the calculation's noise, to be sure of its frequency or that it's real.", "The remaining notes are on the crystal's structure and ground state.", "The ground state's band edges weren't searched for again with spin–orbit coupling, so its gap with that may be too wide."]}, "run_times": {"this_property": ["r²SCAN+rVV10 finite-difference Γ-point phonons with their ground state (32 atoms, 24 k-points): 5.6 min on 16 vCPUs (AMD EPYC).", "r²SCAN DFPT permittivity and Born charges with their ground state (32 atoms, 24 k-points, further k-points of its own for the field's response): 42 s on 16 vCPUs (AMD EPYC).", "r²SCAN DFPT Raman tensors and χ⁽²⁾ with their ground state (32 atoms, 6 k-points, 24-point k-mesh for the density and further k-points of its own for the field's response): 13 s on one H100 GPU.", "Together these used 1.7 vCPU-hours and 13 s of an H100."]}}